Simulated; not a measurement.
{"material": "amorphous SiO₂/largely crystalline HfO₂ with an oxide layer of 75% Ba and 25% Y", "family": "dipole layers between amorphous silica and largely crystalline hafnia", "design": {"dopant": "Ba", "codopant": "Y", "share": 25}, "added_cations_1e14_per_cm2": {"Ba": 5.44, "Y": 1.81}, "method": "Learned potentials made this structure. NEP89 quenched the two films, and PET-MAD relaxed them, and then, with every mass set to 25 u, melted the middle of the stack at 5000 K, held it at 3200 K for 4.5 ps, cooled it to 1400 K in 9 ps and then to 100 K, and relaxed it. r²SCAN at 500 eV (PAW, Γ point, dipole correction) then relaxed it for up to 12 steps, towards 0.12 eV/Å. Atoms tagged 0 stayed where the potentials put them, and those tagged 2 moved as one body. The undoped stacks' and crystalline oxides' values were calculated beforehand in the DFT code, with the same PAW files. A threshold shift is the vacuum step of a blank, which is the same stack with a layer of HfO₂, less this stack's.", "check_against_measurements": "This method missed its check: for six elements, differences between mean shifts were 0.32 V off, where 0.25 was allowed and predicting no change gives 0.44. That supports a large change's direction, and not its size. The other quantities are unchecked. No measured shift was compared for Ba. Measured with Y alone, in other stacks: −0.14 V for 0.1 nm of its oxide, and −0.22 V for 0.7 nm (Zheng et al., IEEE Transactions on Electron Devices, 2022).", "limits": "There is no silicon channel, gate metal or fixed charge, and the layer was put at the interface by hand. The potentials have no explicit long-range electrostatics. PET-MAD's energies favour large dipoles more than r²SCAN's do, so it probably exaggerates differences between layers. The slab's free faces can set its gap. The melt's height is fixed by an assumed volume for each oxide, which the added thickness mostly repeats.", "note": "This is one small glass. Its step scatters from glass to glass by 0.6 to 1.2 V, depending on the layer, so only the mean of many is a prediction. A state's shares are as the DFT code divides it among the atoms, and another division would give other shares.", "zero_of_the_shifts": "The blank only adds HfO₂ to HfO₂, which should shift nothing, yet its vacuum step lies 0.26 ± 0.05 V from that of the stack with no layer, for an unknown cause. So the zero of these shifts is unsure by about that much, and those from the blank were mostly more negative than the measured ones.", "threshold_shift_of_all_cells_V": {"mean": -1.22, "standard_error": 0.086, "cells": 128, "mean_from_the_stack_with_no_layer": -0.955}, "r2SCAN": {"vacuum_step_hafnia_less_silica_eV": -0.686, "slab_gap_eV": 3.921, "highest_filled_state_shares": {"O": 0.95, "Si": 0.03, "Hf": 0.0, "Ba": 0.02, "Y": 0.0}, "lowest_empty_state_shares": {"O": 0.42, "Si": 0.0, "Hf": 0.56, "Ba": 0.01, "Y": 0.01}, "threshold_shift_V": -1.317, "largest_force_left_eV_per_angstrom": 0.046, "dopants": {"Ba": {"effective_coordination_number": 6.07, "oxygen_bond_angstrom": 2.734, "share_of_its_oxygens_on_Si": 0.59, "share_of_its_oxygens_on_Hf": 0.48}, "Y": {"effective_coordination_number": 4.8, "oxygen_bond_angstrom": 2.199, "share_of_its_oxygens_on_Si": 0.3, "share_of_its_oxygens_on_Hf": 0.7}}, "Si_O_Si_bridges": 44, "oxygens_on_one_Si": 9, "O_O_bonds": 0}, "structure_from_the_learned_potentials": {"cell_angstrom": [10.5, 10.5, 30.0], "elements": "O O Si O Si Si Si O O O O Si O O O O O O O Si O Si O Si O Si Si O O Si O Si O O O O O Si O O Si O Si Si O O Si O O O O Si Si O O O Si O Si O O O O O O O O Si O Si Si O Hf O O Hf O Hf O O Hf O Hf O O O O O Hf Hf O O Hf O O O O Hf O O Hf O O O O O O O Hf Hf O O O O Hf O Hf O Hf Hf O O Hf Hf Hf O O Hf O O Hf O Hf O O O O Hf O Hf O O O O O O Ba O Ba O Y O O O Ba Ba Y O O Ba Ba", "tags": "01110001101101101001010101101101101111000100010111111011000110001001110122111111122221211221121121211211112212212122222112221121222221112211212111111111111111111", "positions_angstrom": [[1.367, 3.552, 9.09], [1.655, 5.89, 10.516], [6.843, 4.929, 9.686], [5.928, 4.928, 13.018], [2.68, 0.043, 7.295], [1.785, 3.06, 7.594], [7.221, 2.867, 5.979], [2.958, 1.771, 13.166], [9.314, 0.234, 10.535], [1.906, 1.447, 7.527], [7.847, 8.807, 11.502], [2.83, 6.675, 11.334], [5.672, 4.278, 8.682], [0.752, 2.611, 13.883], [8.83, 7.91, 13.939], [3.459, 10.0, 8.641], [2.634, 4.436, 13.937], [0.466, 3.497, 6.669], [2.461, 7.602, 8.621], [0.47, 1.762, 15.294], [6.526, 1.433, 5.578], [1.718, 5.846, 13.929], [8.234, 2.994, 7.331], [7.788, 10.08, 10.527], [9.153, 5.465, 6.601], [8.998, 8.047, 12.376], [2.773, 0.338, 12.332], [6.089, 9.77, 6.812], [6.83, 0.672, 11.199], [5.479, 0.958, 12.085], [8.081, 5.749, 8.92], [0.228, 9.923, 10.816], [1.662, 0.837, 15.919], [5.876, 3.805, 6.192], [1.937, 3.45, 11.576], [1.408, 0.394, 11.38], [5.492, 7.432, 12.845], [5.468, 6.099, 11.988], [10.291, 7.312, 7.914], [7.688, 7.738, 7.39], [4.943, 3.433, 7.503], [4.11, 0.33, 11.393], [8.811, 6.591, 7.722], [9.366, 3.856, 6.449], [3.839, 0.305, 6.148], [3.467, 8.085, 10.749], [5.399, 0.698, 6.544], [4.013, 5.61, 11.444], [10.121, 4.292, 10.934], [9.232, 6.663, 11.576], [2.362, 6.946, 12.877], [1.174, 4.332, 10.467], [9.592, 5.223, 12.184], [5.242, 8.067, 8.602], [7.208, 3.79, 10.822], [10.097, 5.502, 19.913], [3.756, 8.474, 9.173], [8.5, 3.417, 5.06], [6.584, 8.789, 7.979], [5.366, 2.574, 12.101], [10.387, 8.949, 12.076], [1.533, 9.385, 6.999], [3.312, 3.668, 7.292], [7.314, 9.8, 9.028], [5.543, 0.168, 13.513], [0.505, 9.265, 9.392], [5.182, 1.82, 7.734], [2.089, 3.133, 13.13], [8.404, 4.484, 12.924], [6.74, 3.607, 12.478], [1.046, 8.33, 8.178], [6.305, 6.164, 10.607], [8.398, 9.714, 23.406], [4.9, 0.649, 24.933], [6.899, 6.811, 18.296], [10.114, 0.032, 20.29], [3.824, 9.145, 18.578], [4.772, 3.703, 17.959], [4.918, 7.208, 20.394], [5.052, 1.804, 20.677], [10.256, 3.402, 20.708], [10.145, 5.581, 23.125], [1.394, 4.462, 23.41], [3.148, 0.326, 23.122], [3.146, 5.573, 23.115], [1.963, 6.821, 20.537], [10.148, 0.331, 23.114], [6.636, 3.922, 19.208], [1.596, 1.772, 17.85], [6.648, 7.049, 24.506], [1.396, 0.648, 24.934], [5.526, 1.682, 17.88], [4.933, 0.33, 19.202], [1.393, 3.09, 24.884], [2.921, 1.021, 19.324], [8.207, 7.033, 20.751], [4.893, 3.091, 24.888], [8.029, 5.5, 19.271], [3.146, 3.047, 22.928], [8.348, 9.717, 21.256], [6.823, 2.814, 20.865], [8.395, 5.901, 24.94], [9.7, 0.85, 14.948], [0.91, 1.642, 20.991], [0.555, 3.145, 18.913], [1.159, 9.538, 21.321], [10.146, 8.304, 22.927], [6.647, 8.302, 22.924], [6.752, 8.451, 20.743], [10.148, 7.051, 24.512], [4.897, 5.9, 24.929], [4.992, 9.7, 21.241], [10.148, 3.055, 22.926], [8.321, 4.251, 21.261], [3.148, 7.046, 24.503], [3.147, 8.299, 22.919], [10.148, 1.798, 24.508], [6.649, 0.33, 23.116], [6.648, 1.796, 24.512], [2.842, 2.416, 20.909], [10.179, 8.579, 19.48], [8.398, 0.648, 24.934], [1.397, 9.713, 23.406], [3.147, 1.796, 24.512], [10.341, 7.303, 20.855], [4.956, 4.437, 21.387], [8.396, 8.343, 24.88], [3.635, 5.594, 20.407], [4.896, 8.341, 24.877], [8.399, 3.09, 24.882], [4.896, 4.458, 23.409], [6.648, 5.577, 23.118], [8.397, 4.465, 23.412], [6.368, 9.362, 18.977], [3.125, 2.991, 17.059], [5.796, 4.186, 16.401], [1.399, 8.341, 24.878], [4.898, 9.712, 23.406], [3.277, 3.764, 19.536], [5.11, 7.631, 18.024], [1.399, 5.9, 24.936], [8.61, 1.872, 20.288], [6.642, 3.051, 22.931], [1.578, 4.159, 21.362], [0.316, 5.365, 13.254], [0.034, 0.551, 18.428], [4.869, 2.301, 14.994], [5.144, 7.925, 16.064], [0.486, 9.007, 15.047], [2.696, 9.699, 13.451], [4.612, 8.787, 14.132], [8.81, 4.934, 17.56], [7.148, 2.618, 13.717], [0.25, 2.86, 16.44], [0.967, 5.258, 17.571], [8.375, 2.311, 17.414], [3.044, 8.743, 20.614], [4.102, 5.82, 18.358], [1.544, 6.555, 15.324], [7.333, 5.963, 15.451], [9.163, 1.839, 12.623]]}, "structure_after_r2SCAN": {"cell_angstrom": [10.5, 10.5, 30.0], "elements": "O O Si O Si Si Si O O O O Si O O O O O O O Si O Si O Si O Si Si O O Si O Si O O O O O Si O O Si O Si Si O O Si O O O O Si Si O O O Si O Si O O O O O O O O Si O Si Si O Hf O O Hf O Hf O O Hf O Hf O O O O O Hf Hf O O Hf O O O O Hf O O Hf O O O O O O O Hf Hf O O O O Hf O Hf O Hf Hf O O Hf Hf Hf O O Hf O O Hf O Hf O O O O Hf O Hf O O O O O O Ba O Ba O Y O O O Ba Ba Y O O Ba Ba", "tags": "01110001101101101001010101101101101111000100010111111011000110001001110122111111122221211221121121211211112212212122222112221121222221112211212111111111111111111", "positions_angstrom": [[1.367, 3.552, 9.09], [1.676, 5.954, 10.456], [6.833, 4.96, 9.683], [5.972, 5.047, 13.007], [2.68, 0.043, 7.295], [1.785, 3.06, 7.594], [7.221, 2.867, 5.979], [2.991, 1.921, 13.134], [9.331, 0.337, 10.463], [1.906, 1.447, 7.527], [7.865, 8.969, 11.535], [2.824, 6.738, 11.313], [5.672, 4.278, 8.682], [0.772, 2.753, 13.838], [8.894, 8.13, 13.948], [3.459, 10.0, 8.641], [2.632, 4.595, 13.906], [0.466, 3.497, 6.669], [2.461, 7.602, 8.621], [0.546, 2.026, 15.322], [6.526, 1.433, 5.578], [1.691, 5.986, 13.893], [8.234, 2.994, 7.331], [7.798, 10.193, 10.498], [9.153, 5.465, 6.601], [9.032, 8.201, 12.379], [2.792, 0.511, 12.267], [6.089, 9.77, 6.812], [6.828, 0.809, 11.113], [5.49, 1.138, 12.015], [8.081, 5.749, 8.92], [0.245, 10.03, 10.768], [1.789, 1.179, 15.958], [5.876, 3.805, 6.192], [1.942, 3.557, 11.548], [1.423, 0.524, 11.308], [5.509, 7.546, 12.802], [5.475, 6.19, 11.979], [10.291, 7.312, 7.914], [7.688, 7.738, 7.39], [4.943, 3.433, 7.503], [4.118, 0.512, 11.317], [8.811, 6.591, 7.722], [9.366, 3.856, 6.449], [3.839, 0.305, 6.148], [3.473, 8.148, 10.744], [5.399, 0.698, 6.544], [4.011, 5.689, 11.464], [10.118, 4.422, 10.892], [9.211, 6.792, 11.605], [2.305, 7.064, 12.811], [1.169, 4.407, 10.431], [9.587, 5.328, 12.16], [5.242, 8.067, 8.602], [7.248, 3.854, 10.805], [10.242, 6.084, 19.848], [3.756, 8.474, 9.173], [8.5, 3.417, 5.06], [6.584, 8.789, 7.979], [5.385, 2.746, 12.056], [10.414, 9.088, 12.051], [1.533, 9.385, 6.999], [3.312, 3.668, 7.292], [7.314, 9.8, 9.028], [5.553, 0.355, 13.44], [0.505, 9.265, 9.392], [5.182, 1.82, 7.734], [2.111, 3.278, 13.102], [8.412, 4.557, 12.883], [6.79, 3.73, 12.468], [1.046, 8.33, 8.178], [6.281, 6.211, 10.572], [8.543, 10.346, 23.348], [5.045, 1.282, 24.875], [7.05, 7.319, 18.132], [10.242, 0.631, 20.309], [3.961, 9.703, 18.496], [4.892, 4.217, 17.891], [5.059, 7.794, 20.311], [5.198, 2.407, 20.615], [10.392, 4.01, 20.653], [10.29, 6.214, 23.066], [1.538, 5.095, 23.352], [3.293, 0.958, 23.063], [3.291, 6.206, 23.057], [2.104, 7.411, 20.466], [10.293, 0.963, 23.055], [6.757, 4.497, 19.114], [1.716, 2.238, 17.839], [6.793, 7.682, 24.448], [1.541, 1.28, 24.876], [5.663, 2.192, 17.833], [5.062, 0.874, 19.182], [1.538, 3.722, 24.826], [3.05, 1.531, 19.344], [8.33, 7.629, 20.646], [5.038, 3.724, 24.83], [8.171, 6.06, 19.176], [3.29, 3.68, 22.87], [8.471, 10.322, 21.21], [6.938, 3.448, 20.816], [8.54, 6.534, 24.882], [9.782, 1.077, 15.058], [1.048, 2.249, 20.97], [0.695, 3.666, 18.867], [1.321, 10.15, 21.278], [10.291, 8.937, 22.869], [6.792, 8.935, 22.865], [6.89, 9.038, 20.711], [10.292, 7.684, 24.454], [5.042, 6.532, 24.871], [5.13, 10.305, 21.172], [10.293, 3.687, 22.868], [8.444, 4.876, 21.192], [3.293, 7.679, 24.445], [3.292, 8.931, 22.861], [10.293, 2.43, 24.45], [6.794, 0.963, 23.058], [6.793, 2.428, 24.453], [2.975, 2.994, 20.882], [10.314, 9.169, 19.476], [8.543, 1.28, 24.876], [1.542, 10.345, 23.347], [3.292, 2.429, 24.454], [10.474, 7.874, 20.818], [5.13, 5.052, 21.32], [8.541, 8.976, 24.821], [3.773, 6.167, 20.342], [5.041, 8.974, 24.819], [8.544, 3.722, 24.824], [5.041, 5.091, 23.351], [6.793, 6.21, 23.06], [8.542, 5.097, 23.353], [6.5, 9.889, 18.92], [3.226, 3.456, 17.056], [5.814, 4.596, 16.262], [1.544, 8.974, 24.82], [5.043, 10.345, 23.347], [3.418, 4.326, 19.498], [5.261, 8.173, 17.987], [1.544, 6.533, 24.877], [8.739, 2.487, 20.262], [6.787, 3.684, 22.872], [1.721, 4.769, 21.298], [0.296, 5.474, 13.239], [0.114, 1.107, 18.446], [4.915, 2.534, 15.027], [5.236, 8.355, 16.012], [0.595, 9.256, 15.008], [2.709, 9.859, 13.375], [4.661, 8.987, 14.04], [8.963, 5.418, 17.512], [7.163, 2.693, 13.677], [0.363, 3.216, 16.382], [1.189, 5.729, 17.592], [8.515, 2.755, 17.432], [3.17, 9.33, 20.55], [4.249, 6.356, 18.297], [1.542, 6.764, 15.252], [7.39, 6.378, 15.464], [9.17, 1.86, 12.682]]}, "run_times": ["melt and quench of 2 cells with the learned potential PET-MAD, 64 runs (161 atoms): 1,936 to 6,638 s each on 4 vCPUs (AMD EPYC, Intel Xeon).", "r²SCAN relaxation, 128 runs (161 atoms): 107 to 960 s each on 16 vCPUs (AMD EPYC, Intel Xeon).", "HSE06 single point, 4 runs (161 atoms): 423 to 945 s each on 16 vCPUs (AMD EPYC, Intel Xeon)."]}